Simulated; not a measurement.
{"formula": "Ba3Zn2Bi4", "space_group": "C2/m", "property": "plasma frequency and Fermi velocity", "method": {"name": "r²SCAN+rVV10", "program": "The DFT code and BoltzTraP2 26.3.1", "known_error": "In our tests on 28 metals, its plasma frequencies missed the measured ones by 13% in the median and were mostly too high, most of all in the magnets Fe and FeSn, at 1.7 and 2.6 times the measured."}, "notes": ["BoltzTraP2 interpolated the bands from 11776 irreducible k-points. The sums over the Fermi surface are at 300 K, without spin–orbit coupling. The plasma frequency is Drude's, unscreened. All electrons are taken to have one mean free path λ, which isn't calculated. Correlations that make electrons heavier are left out."], "values": {"plasma_frequency_eV": 1.61, "rms_fermi_velocity_1e5_m_per_s": 4.52, "resistivity_times_mean_free_path_1e-16_ohm_m2": 92.5, "lowest_plasma_frequency_eV": 0.55, "highest_plasma_frequency_eV": 2.12, "resistivity_times_mean_free_path_along_best_axis_1e-16_ohm_m2": 56.8, "resistivity_times_mean_free_path_along_worst_axis_1e-16_ohm_m2": 564}, "structure": {"cell": {"a": 17.906, "b": 4.893, "c": 7.769, "beta": 112.7}, "sites": [["Ba", "2a", 0, 0, 0], ["Ba", "4i", 0.1435, 0, 0.6076], ["Zn", "4i", 0.3346, 0, 0.039], ["Bi", "4i", 0.2069, 0, 0.1734], ["Bi", "4i", 0.4978, 0, 0.3061]], "relaxed_in": "r²SCAN+rVV10", "starting_structure": "a calculated one from the Open Quantum Materials Database"}, "ground_state": {"method": "r²SCAN+rVV10", "program": "dft", "energy_above_hull_meV_per_atom": 20, "magnetic_order": "none"}, "notes_on_the_results": {"notes": ["The plasma frequency is 2.12 eV along c, 1.72 along b and 0.55 normal to the bc plane, with a root mean square of 1.61. On their own k-mesh, these sums have 0.17 states per eV and atom at the Fermi level.", "The resistivity times λ is 56.8 × 10⁻¹⁶ Ω m² along c, 76.7 along b and 564 normal to the bc plane, with a harmonic mean of 92.5."]}, "run_times": {"this_property": ["r²SCAN+rVV10 single point with band energies, 16 runs (9 atoms, 160 k-points): from 15 s (bands at 72 k-points) to 93 s (bands at 2,356 k-points) on 16 vCPUs (AMD EPYC), summing to 13 min.", "BoltzTraP2, band interpolation and Boltzmann transport, 4 runs (9 atoms, 3 bands): from 3 s (72 irreducible k-points) to 7 s (1,352 irreducible k-points) on 4 vCPUs (AMD EPYC), summing to 16 s.", "BoltzTraP2, band interpolation and Boltzmann transport, 2 runs (9 atoms, 3 bands): 33 s (3,958 irreducible k-points) and 7.0 min (11,776 irreducible k-points) on 32 vCPUs (AMD EPYC).", "Together these used 7.6 vCPU-hours."]}}